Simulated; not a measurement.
{"material": "amorphous Zn₃₆Ga₃₃W₁₇In₁₄ oxide", "nominal_atomic_percent": {"Ga": 12.82, "In": 5.44, "O": 61.17, "W": 6.6, "Zn": 13.98}, "how_its_cells_were_made": "The learned potential PET-MAD-S 1.6 cooled 6 melts of about 100 atoms (starting temperature 2800 to 3600 K) at 62 to 79 K/ps, with its pressure corrected to DFT's, to 45% of their starting temperature, and then to 300 K in a few ps. VASP, in r²SCAN+rVV10 without spin, then relaxed each glass's atoms and volume at 0 K. Springs kept the hot anions from pairing. So fast a quench leaves more disorder than a real glass has, and the composition may really crystallise or unmix.", "cell": "Number 3 of 6. One cell's values scatter about the glass's.", "atoms_in_the_cell": {"Ga": 13, "In": 5, "O": 62, "W": 7, "Zn": 14}, "structure": {"method": "A learned potential's quench, last relaxed in r²SCAN+rVV10 by our DFT code.", "cubic_cell_side_angstrom": 10.973, "positions_angstrom": {"Ga": [[1.24, 6.01, 6.43], [1.78, 7.14, 10.86], [0.24, 3.96, 4.3], [9.77, 1.44, 3.17], [3.27, 10.29, 4.34], [6.38, 0.31, 3.92], [4.58, 7.39, 9.61], [2.65, 3.0, 6.44], [1.64, 0.43, 1.98], [9.02, 5.09, 2.91], [9.63, 7.72, 0.82], [6.64, 8.21, 7.19], [3.75, 7.97, 2.14]], "In": [[6.97, 6.2, 0.32], [9.03, 6.25, 5.93], [8.61, 2.63, 5.89], [5.58, 2.18, 6.63], [3.45, 2.57, 3.41]], "O": [[10.34, 2.11, 4.79], [5.17, 0.44, 10.47], [1.78, 0.28, 3.81], [4.04, 3.11, 7.89], [9.36, 2.71, 10.78], [9.37, 4.49, 4.82], [6.66, 0.78, 2.07], [7.63, 6.19, 4.18], [7.85, 0.46, 9.41], [2.77, 0.39, 9.35], [0.34, 10.01, 5.81], [6.72, 9.5, 3.5], [4.14, 2.78, 5.32], [10.57, 3.99, 2.55], [2.23, 7.06, 1.66], [9.38, 0.58, 6.78], [2.86, 6.76, 6.76], [7.65, 6.71, 7.4], [3.05, 1.57, 1.58], [5.05, 6.83, 0.3], [7.01, 1.28, 5.3], [9.88, 9.03, 8.21], [5.31, 0.57, 7.98], [2.91, 8.11, 9.79], [9.49, 3.13, 7.84], [7.38, 7.64, 2.02], [5.0, 6.0, 8.49], [10.61, 6.5, 7.2], [8.33, 2.49, 2.93], [10.37, 5.08, 9.7], [6.71, 9.42, 10.75], [2.57, 4.16, 2.0], [5.89, 7.96, 5.51], [4.1, 9.5, 1.22], [1.79, 1.43, 7.07], [1.76, 4.4, 7.23], [9.28, 10.73, 3.75], [0.78, 5.75, 4.63], [1.29, 2.76, 10.57], [3.61, 9.93, 6.08], [0.1, 7.69, 10.59], [5.08, 6.87, 3.07], [4.21, 3.34, 10.68], [4.55, 0.48, 3.65], [0.3, 8.63, 3.4], [8.53, 7.14, 10.43], [2.33, 5.38, 10.34], [9.94, 6.56, 2.24], [9.29, 9.51, 1.11], [10.49, 0.43, 9.41], [7.54, 4.67, 9.59], [3.28, 8.54, 3.86], [10.89, 1.19, 1.77], [7.0, 3.68, 6.72], [7.45, 9.79, 7.75], [1.37, 10.13, 0.75], [7.64, 4.63, 1.69], [9.02, 8.26, 5.19], [5.34, 3.18, 2.55], [1.76, 3.01, 4.66], [5.4, 8.78, 8.57], [6.67, 2.57, 0.09]], "W": [[6.57, 7.58, 3.68], [2.64, 3.84, 0.26], [6.88, 2.79, 1.77], [10.23, 9.41, 4.56], [6.26, 10.42, 9.36], [9.16, 3.86, 9.44], [9.2, 10.65, 8.27]], "Zn": [[4.7, 0.34, 1.48], [1.15, 1.39, 8.96], [3.23, 10.89, 7.57], [7.46, 9.77, 1.56], [2.94, 9.9, 10.62], [4.23, 1.83, 9.38], [6.56, 5.11, 7.89], [10.84, 3.0, 0.97], [0.84, 1.0, 5.46], [0.85, 6.76, 2.97], [3.76, 7.98, 5.71], [9.98, 7.12, 8.99], [10.56, 10.55, 0.23], [3.43, 5.14, 7.95]]}}, "density": {"method": "The volume that VASP's r²SCAN+rVV10 gave after the learned potential's quench.", "known_error": "It was 4% from the measured density (root mean square) in 45 oxide glasses and dense films.", "g_per_cm3": 5.88}, "thermal_conductivity": {"method": "Calculated by the harmonic theory of Allen and Feldman, in r²SCAN+rVV10 without spin, by our plane-wave PAW DFT code. That relaxed the cell's atoms again at its volume, to 0.003 eV/Å, and found its force constants by perturbation theory, at 500 eV and Γ. They were interpolated to 4×4×4 wavevectors, with the long-ranged forces of the Born charges. A mode's diffusivity sums its couplings to the others by the heat flux, and we gave that sum's delta function a Gaussian's standard deviation of 0.98 meV, which is four spacings of the lower half of the modes. The modes have Bose–Einstein statistics, and the structure is frozen at every temperature. Anharmonicity, the long free paths of sound waves, any electrons' heat and a film's interfaces are left out.", "known_error": "It usually reads low, and it failed its check on films. For about 55 bulk oxide glasses at room temperature, it gave a median 0.8 of the measured value, and 0.65 to 1.1 for eight in ten. About a quarter of those were measured as diffusivities, which we multiplied by our own heat capacities. For 19 oxide and nitride films the median was 0.8 too, but that range was 0.5 to 1.6, and it predicted the changes between one laboratory's films no better than assuming none. In–Zn and In–Ga–Zn oxides read 0.45 to 0.75, and no oxide of Hf or Zr could be checked. Other temperatures are nearly unchecked, and the cold values can be much lower still, as Si₃N₄'s was at 100 K.", "at_300_k_w_per_m_k": 0.638, "along_x_y_and_z_at_300_k_w_per_m_k": [0.666, 0.633, 0.613], "by_temperature_w_per_m_k": {"100 K": 0.396, "150 K": 0.5, "200 K": 0.564, "250 K": 0.608, "300 K": 0.638, "400 K": 0.675, "500 K": 0.696, "600 K": 0.708}}, "dielectric_response": {"method": "Perturbation theory in r²SCAN+rVV10 by our DFT code, on a shifted 2×2×2 mesh, with the ions' part from the harmonic modes at Γ. One soft mode can dominate that part in a cell.", "known_error": "These weren't themselves checked against measurements. In 356 oxide cells both constants were a median 2% above those of a method in VASP, whose static constant erred by about 25% against measured oxides. That one was 1.6 to 1.8 times too high for five of nine films with much La or Zr, and only 0.4 to 0.6 of the four highest measured constants, those of Nb₂O₅, SrTa₂O₆, LaLuO₃ and a bismuth borate.", "electronic_dielectric_constant": 3.77, "static_dielectric_constant": 12.8, "mean_born_charges_e": {"Ga": 2.94, "In": 3.37, "O": -1.92, "W": 4.74, "Zn": 2.2}}, "run_times": ["r²SCAN+rVV10 relaxation, perturbation theory with a field and Allen–Feldman sums in our DFT code (101 atoms): 669 s on 16 vCPUs (AMD EPYC)."]}